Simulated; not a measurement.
{"film": "amorphous InGaZnO₄ of low density (5.24 g/cm³)", "defect": "an oxygen vacancy", "method": "Plane-wave PAW DFT in VASP 6.6.1, with the potentials In_d, Ga_d_GW, Zn, O and H, at 450 eV, in a periodic amorphous cell of about 72 metal atoms, made self-consistent at the one k-point (¼, ¼, ¼). Each run begins with a rough one in PBEsol, which in a charged cell gives a BRMIX warning, as it starts from neutral atoms. Every run is a single point at a structure that r²SCAN relaxed in our DFT code, in a cell that a learned potential had quenched. A defect's structure is a minimum from a search about one site. It needn't be the lowest there, nor its charge the stable one. The cell has one defect for about 100 O, and a uniform background cancels any charge. Its O are matched to the perfect film's by the least movement, which also names any vacant site, and a distance from the defect is from the nearest of that site and its H. The O K edge is the absorption of X-rays by one O's 1s electron, in the dipole approximation, as the mean of three polarisations. The cell is made self-consistent, without spin, with a whole 1s electron or half of one taken from that O and from the cell, in the meta-GGA r²SCAN or LAK. With that density held, the empty levels are found at four special k-points. A line's energy is its level, plus the cost in total energy of the whole hole in the same functional, plus one constant for each method, which puts crystalline ZnO's highest peak at 537.6 eV, the median of seven published spectra, which span 1.1 eV. Lines are Gaussians, 1 eV wide at half height, and there are no vibrations or excitations of a second electron. Everything is for 528 to 548 eV. The edge is where the cross-section first reaches 0.25 Mb, the mean energy is weighted by it, and a peak is a maximum that stands out by 3% of the highest. An initial-state shift is the depth of r²SCAN's 1s level with no hole, less the mean in the perfect cell. For that, the levels of the half of the atoms that lie furthest from the defect are aligned with the perfect cell's. The O is the hydroxyl's, or at a vacancy the one within 4 Å whose level the vacancy changes most, up or down. It's compared with the O at the same site of the perfect film. A film's spectrum would be the mean over all its O. The initial-state shifts aren't corrected for the charged defect's periodic images or background. In, Ga and Zn count as bonded to O within 2.65, 2.35 and 2.5 Å, and to H within 2.45, 2.2 and 2.25, and H to O within 1.3.", "film's_making": "The film is modelled by 8 cubic, periodic and stoichiometric cells of 168 atoms, with no surface and no hydrogen of their own. A learned potential cooled each from a melt, at 10 K/ps from 1,900 to 700 K, in a swollen box that it then released, which left it less dense, with wider voids. r²SCAN relaxed the cells to zero pressure, though a cube keeps a shear stress of about 1 GPa, and aged them: it put a vacancy (neutral, and +2) or a proton at each O, or a hydride beside each metal atom, relaxed, undid that and relaxed again, and kept any form that was over 0.04 eV lower with no O–O or metal–metal bond. A wider search can still find lower ones. A sputtered or ALD film isn't made so, and its structure may differ.", "known_errors": "At three sites in r²SCAN with a whole hole, a 3×3×3 mesh in place of the four k-points changed the cross-section by 1% on average, and moved the edge and peaks by at most 0.1 eV, though a faint peak can come or go. No larger cell was tried, and no second code has repeated a spectrum.", "lab_check": "Six measured peaks of crystalline β-Ga₂O₃, In₂O₃ and Mg(OH)₂ were compared with our nearest ones. On the scale that we had fixed beforehand, from the highest peaks of ZnO and MgO, r²SCAN's with a whole hole were 1.0 eV off on average, or 30% of the peaks' spacing, which misses our bar of 15%. That matched different peaks of MgO, so after seeing the spectra we set the scale here on ZnO alone. On it the miss is 0.5 eV (15%) with a whole hole in either functional, which is no fresh test. Half a hole does as well on the oxides, but gives no separate first peak in the hydroxide. The heights weren't checked, and we found no measured spectrum of a film like these or of a defect.", "series": "O K edges: oxygen vacancies in amorphous InGaZnO₄ of low density (5.24 g/cm³)", "cell": {"name": "cell 1, site 167", "atoms_with_no_defect": "In24 Ga24 Zn24 O96", "side_Å": 13.43, "film's_density_g/cm³": 5.24}, "charge": "+2", "metals_about_the_vacant_site_in_the_perfect_film": "InGaZn", "atoms_within_4_Å_of_the_defect_or_described_below,_by_their_numbers_in_this_cell,_xyz_in_Å": "the vacant site: 0.00 0.00 0.00; O 163: -1.25 1.82 -1.01; In 23: -1.86 -1.08 -1.35; Zn 53: -1.45 -0.58 2.16; O 161: -1.57 1.35 1.91; Ga 38: -1.02 2.57 0.66; O 112: -2.21 -1.74 0.62; Zn 51: 2.07 -1.00 1.85; O 73: -0.98 -0.16 -2.95; In 18: 0.14 1.75 -2.59; O 122: 0.21 -1.25 2.92; O 146: 1.87 0.83 2.47; O 159: 1.18 -2.40 -2.13; O 80: 3.00 -2.07 0.61; O 99: 1.59 0.54 -3.36; O 76: 0.35 3.64 1.08; O 158: -1.48 -3.09 -1.76; Ga 40: 0.82 0.26 3.88", "O": "atom 163", "is": "the most changed O within 4 Å", "neighbours_(and_how_many_O_each_metal_has)": "Ga at 1.84 Å (4 O), Ga at 1.96 Å (5 O), In at 2.11 Å (5 O)", "from_the_defect_Å": 2.43, "in_the_perfect_film": "Ga at 1.86 Å (4 O), Ga at 1.86 Å (4 O), In at 2.11 Å (5 O)", "moved_from_there_Å": 0.36, "initial-state_shift_in_r²SCAN_eV": 0.81, "of_which_the_change_from_the_perfect_film_eV": 0.65, "absorption_in_the_perfect_film": {"cross-section_in_Mb_at_every_0.5_eV_from_528_eV": {"r²SCAN, whole hole": "0.00 0.00 0.00 0.00 0.00 0.00 0.02 0.05 0.13 0.28 0.49 0.69 0.84 0.91 0.83 0.71 0.70 0.71 0.76 0.94 1.15 1.12 0.93 0.80 0.74 0.68 0.59 0.50 0.42 0.37 0.34 0.31 0.31 0.32 0.33 0.33 0.30 0.28 0.26 0.26 0.27", "r²SCAN, half a hole": "0.00 0.00 0.00 0.00 0.00 0.01 0.04 0.09 0.18 0.30 0.44 0.58 0.71 0.78 0.73 0.69 0.70 0.71 0.76 0.96 1.21 1.31 1.23 1.13 1.06 0.98 0.87 0.72 0.59 0.50 0.44 0.41 0.41 0.41 0.41 0.39 0.35 0.32 0.31 0.31 0.32", "LAK, whole hole": "0.00 0.00 0.00 0.00 0.00 0.00 0.02 0.06 0.15 0.30 0.50 0.68 0.82 0.88 0.80 0.71 0.71 0.70 0.75 0.93 1.10 1.04 0.87 0.77 0.72 0.65 0.56 0.47 0.40 0.37 0.35 0.31 0.30 0.31 0.32 0.31 0.30 0.28 0.26 0.26 0.27"}, "peaks_in_eV_(and_Mb)": {"r²SCAN, whole hole": "534.5 (0.91), 538.2 (1.17)", "r²SCAN, half a hole": "534.5 (0.78), 538.5 (1.31)", "LAK, whole hole": "534.4 (0.88), 538.1 (1.11)"}, "edge_eV": {"r²SCAN, whole hole": 532.41, "r²SCAN, half a hole": 532.31, "LAK, whole hole": 532.35}, "mean_energy_eV": {"r²SCAN, whole hole": 538.71, "r²SCAN, half a hole": 539.16, "LAK, whole hole": 538.68}}, "absorption_with_the_defect": {"cross-section_in_Mb_at_every_0.5_eV_from_528_eV": {"r²SCAN, whole hole": "0.00 0.00 0.00 0.00 0.00 0.00 0.01 0.05 0.16 0.41 0.64 0.77 0.90 1.08 1.16 0.96 0.80 0.75 0.65 0.63 0.74 0.89 0.92 0.77 0.55 0.43 0.36 0.33 0.38 0.40 0.37 0.36 0.34 0.36 0.40 0.41 0.40 0.37 0.36 0.36 0.35", "r²SCAN, half a hole": "0.00 0.00 0.00 0.00 0.00 0.01 0.04 0.12 0.23 0.40 0.56 0.63 0.70 0.89 1.09 1.08 1.02 0.95 0.82 0.76 0.89 1.09 1.17 1.02 0.81 0.61 0.48 0.47 0.50 0.48 0.47 0.43 0.41 0.44 0.47 0.48 0.45 0.42 0.41 0.40 0.37", "LAK, whole hole": "0.00 0.00 0.00 0.00 0.00 0.01 0.04 0.09 0.22 0.48 0.66 0.73 0.85 1.02 1.11 0.96 0.78 0.67 0.61 0.61 0.73 0.85 0.85 0.71 0.55 0.43 0.35 0.33 0.38 0.39 0.37 0.37 0.35 0.36 0.39 0.40 0.38 0.35 0.35 0.34 0.33"}, "peaks_in_eV_(and_Mb)": {"r²SCAN, whole hole": "534.9 (1.17), 538.8 (0.93), 542.4 (0.40), 545.5 (0.41)", "r²SCAN, half a hole": "535.2 (1.11), 538.9 (1.18), 542.0 (0.50), 545.4 (0.48)", "LAK, whole hole": "534.9 (1.11), 538.7 (0.87), 542.3 (0.40), 545.4 (0.40)"}, "edge_eV": {"r²SCAN, whole hole": 532.21, "r²SCAN, half a hole": 532.06, "LAK, whole hole": 532.06}, "mean_energy_eV": {"r²SCAN, whole hole": 538.63, "r²SCAN, half a hole": 538.96, "LAK, whole hole": 538.59}}, "change_from_the_perfect_film_eV": {"edge": {"r²SCAN, whole hole": -0.2, "r²SCAN, half a hole": -0.25, "LAK, whole hole": -0.29}, "mean energy": {"r²SCAN, whole hole": -0.08, "r²SCAN, half a hole": -0.21, "LAK, whole hole": -0.09}}, "run_times": ["r²SCAN ground state, with core levels and field gradients, in VASP, 2 runs (167 to 168 atoms): 620 to 1,159 s each on 16 vCPUs (AMD EPYC).", "r²SCAN single point with a core hole, and its absorption at that density, in VASP, 2 runs (167 to 168 atoms): 2,192 to 2,998 s each on 16 vCPUs (AMD EPYC, Intel Xeon).", "r²SCAN single point with half a core hole, and its absorption at that density, in VASP, 2 runs (167 to 168 atoms): 2,778 to 2,834 s each on 16 vCPUs (AMD EPYC, Intel Xeon).", "LAK single point with a core hole, and its absorption at that density, in VASP, 2 runs (167 to 168 atoms): 1,963 to 2,630 s each on 16 vCPUs (AMD EPYC, Intel Xeon).", "LAK ground state, with core levels and field gradients, in VASP, 2 runs (167 to 168 atoms): 867 to 1,158 s each on 16 vCPUs (AMD EPYC, Intel Xeon)."]}